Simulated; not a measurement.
{"formula": "V12MoSn3", "space_group": "Pmmm", "property": "electric field gradients and quadrupole couplings", "method": {"name": "r²SCAN", "program": "dft", "known_error": "In our tests on 74 crystals, none a known magnet or with a U, 83 quadrupole couplings lay typically 10% from the measured ones, but small ones can be far off, and in four salts with nearly degenerate d orbitals Fe's Mössbauer splittings were mostly 1.6 to 3 times too large."}, "notes": ["The gradients are for atoms at rest. Vzz is the tensor's principal value of largest size. A coupling is the size of eQVzz/h, for the isotope's tabulated quadrupole moment Q (Stone, IAEA, INDC(NDS)-0833, 2021). A site's number counts its element's sites in the structure's order.", "Spin–orbit coupling is left out, which can move the gradients at and beside Sn. In our tests it moved some heavy elements' by next to nothing, and Bi's in Bi₂Se₃ by over half.", "The gradients are those of the magnetic state, whose order, uneven filling of the orbitals or slight distortion can give a site a gradient or an asymmetry that the structure's symmetry forbids. Where it makes a site's atoms differ, the largest is given. An NQR line leaves out the hyperfine field of that order, which would split it."], "caution": "Some of these results are doubtful; see the notes after them.", "structure": {"cell": {"a": 4.911, "b": 4.929, "c": 9.801}, "sites": [["V", "2i", 0.26, 0, 0], ["V", "2j", 0.2507, 0, 0.5], ["V", "2r", 0, 0.5, 0.1176], ["V", "2r", 0, 0.5, 0.3717], ["V", "4v", 0.5, 0.2592, 0.2408], ["Mo", "1f", 0.5, 0.5, 0], ["Sn", "1h", 0.5, 0.5, 0.5], ["Sn", "2q", 0, 0, 0.2489]], "relaxed_in": "r²SCAN", "starting_structure": "a calculated one from the Alexandria database"}, "values": {"sites": {"V1": {"Vzz_1e21_V_per_m2": 2.48, "asymmetry": 0.94, "Vzz_axis": "along c", "isotope": "51V", "quadrupole_coupling_size_MHz": 3.12, "highest_NQR_line_MHz": 0.606}, "V2": {"Vzz_1e21_V_per_m2": -0.72, "asymmetry": 0.38, "Vzz_axis": "along b", "isotope": "51V", "quadrupole_coupling_size_MHz": 0.908, "highest_NQR_line_MHz": 0.192}, "V3": {"Vzz_1e21_V_per_m2": -4.03, "asymmetry": 0.19, "Vzz_axis": "along a", "isotope": "51V", "quadrupole_coupling_size_MHz": 5.07, "highest_NQR_line_MHz": 1.08}, "V4": {"Vzz_1e21_V_per_m2": -1.27, "asymmetry": 0.54, "Vzz_axis": "along c (towards a neighbouring V)", "isotope": "51V", "quadrupole_coupling_size_MHz": 1.6, "highest_NQR_line_MHz": 0.333}, "V5": {"Vzz_1e21_V_per_m2": -1.48, "asymmetry": 0.6, "Vzz_axis": "at 86° to its shortest bond (to V)", "isotope": "51V", "quadrupole_coupling_size_MHz": 1.87, "highest_NQR_line_MHz": 0.384}, "Mo": {"Vzz_1e21_V_per_m2": -3.3, "asymmetry": 0.62, "isotope": "95Mo", "quadrupole_coupling_size_MHz": 1.75, "highest_NQR_line_MHz": 0.494}, "Sn1": {"Vzz_1e21_V_per_m2": 2.49, "asymmetry": 0.28}, "Sn2": {"Vzz_1e21_V_per_m2": -0.93, "asymmetry": 0.41}}}, "ground_state": {"method": "r²SCAN", "program": "dft", "energy_above_hull_meV_per_atom": 44, "magnetic_order": "antiferromagnetic"}, "notes_on_the_results": {"notes": ["By Löwdin's projections, V1's d orbitals hold 3.99 electrons, and dxy + dx²−y² − (dxz + dyz)/2 − dz² is +0.16, with z along the axis of Vzz; V3's d orbitals hold 4.02 electrons, and dxy + dx²−y² − (dxz + dyz)/2 − dz² is +0.06, with z along the axis of Vzz; V5's d orbitals hold 4.03 electrons, and dxy + dx²−y² − (dxz + dyz)/2 − dz² is +0.03, with z along the axis of Vzz. These counts move charge from anions to cations, so they compare only between sites with like neighbours, and to about 0.03 electron. A positive imbalance makes Vzz more positive, but uneven p orbitals, which aren't counted, often outweigh it.", "At Mo, Sn1 and Sn2, a coarser mesh of k-points may change the gradient by up to a quarter, or by 0.04 × 10²¹ V/m² where it is small.", "Where the asymmetry is near 1, Vzz's sign and axis say little.", "The remaining notes are on the crystal's structure and ground state.", "DFT often gives a metal weak moments that the real one lacks, so this one's may not be real.", "In its magnetic order, a distortion strains the crystal by up to 0.3% and shifts atoms by up to 0.02 Å, which is averaged out in the structure that is given."]}, "run_times": {"this_property": ["r²SCAN single point with electric field gradients, 2 runs (16 atoms, spin-polarised): 6.0 min (360 k-points) and 7.5 min (800 k-points) on 16 vCPUs (AMD EPYC).", "r²SCAN single point (16 atoms, 392 k-points, spin-polarised): 6.1 min on 16 vCPUs (AMD EPYC).", "Together these used 5.2 vCPU-hours."]}}